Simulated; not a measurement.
{"formula": "Pd6CuSb", "space_group": "C2/m", "property": "Bader charges", "method": {"name": "r²SCAN, with Bader's analysis of the density", "program": "our DFT code", "known_error": "In our tests on over 100 crystals, our DFT code's and VASP's mean charges of an element differed by 0.01 e in the median, and by about 0.3 e at most, in perchlorates, where our DFT code's match a calculation with all the electrons."}, "notes": ["A Bader charge is not an oxidation state: in a salt it's usually smaller, and in an alloy it also counts how the atoms share the space.", "Our own script averages the atoms' charges, and gives any maximum of the density on a bond between two like atoms of a non-metal or metalloid to those atoms.", "Electrons between the atoms, as in an electride, count as an atom's unless the density has a maximum there.", "The values leave out spin–orbit coupling."], "values": {"mean_charges_e": {"Pd": -0.16, "Cu": 0.27, "Sb": 0.69}, "mean_basin_volumes_Å3": {"Pd": 15.5, "Cu": 11.7, "Sb": 16.5}}, "structure": {"cell": {"a": 8.469, "b": 4.088, "c": 7.935, "beta": 117.98}, "sites": [["Pd", "4i", 0.2419, 0, 0.8758], ["Pd", "4i", 0.251, 0, 0.3707], ["Pd", "4i", 0.4971, 0, 0.764], ["Cu", "2a", 0, 0, 0], ["Sb", "2c", 0, 0, 0.5]], "relaxed_in": "r²SCAN", "starting_structure": "a calculated one from the Alexandria database"}, "ground_state": {"method": "r²SCAN", "program": "our DFT code", "energy_above_hull_meV_per_atom": 18, "magnetic_order": "none"}, "run_times": {"this_property": ["Our DFT code, r²SCAN single point with Bader charges (8 atoms, 720 k-points): 18 s on 16 vCPUs (AMD EPYC)."]}}